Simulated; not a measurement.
{"formula": "Lu2WO6", "space_group": "P2_12_12_1", "property": "point defect", "of": {"defect": "Sm on Lu's site", "site": ["Lu", "4a", 0.04, 0.2194, 0.8736]}, "method": {"name": "HSE06 supercell at one k-point, with the atoms held where r²SCAN left them after a search in PBEsol, and corrected for its size, with the 4f electrons of Sm held in the core, as many as Sm³⁺ has", "program": "VASP 6.6.1, with our DFT code for the band gap and the permittivities, and pydefect 0.10.1 for the correction", "known_error": "This sort of defect wasn't checked systematically, but donors' levels deeper than 0.1 eV were 0.3 eV from measured ones on average, and anion vacancies' 0.5 eV; any level at which the 4f shell of Sm gains or loses an electron is missing, and so is any charge that needs one."}, "notes": ["The 4f electrons of Sm are held in the core, so any band edge, level or trapping that they would bring is left out.", "An electron that might trap itself beside it wasn't sought. This Sm has no valence electron left to give once the defect's charge is 0, so at +2 the further holes are on the host's atoms. Only the nearest neighbours are listed, so longer bonds may be left out.", "In such a compound of W, HSE06's gap may be too wide as well as too narrow, and the levels' depths err with it.", "The remaining notes are on the crystal's structure and ground state.", "In a wide-gap oxide of Ti, V, Nb, Ta, Mo or W, the gap in r²SCAN is typically 0 to 15% below the measured edge of absorption, by our tests.", "With spin–orbit coupling a gap in r²SCAN is usually too narrow, so it needn't be nearer the real one than the gap without."], "caution": "Some of these results are doubtful; see the notes after them.", "values": {"host_band_gap_eV": 4.97, "stable_charges": null, "transition_levels": [{"charges": "+2/+1", "above_valence_band_eV": null, "below_conduction_band_eV": null}, {"charges": "+1/0", "above_valence_band_eV": null, "below_conduction_band_eV": null}]}, "structure": {"cell": {"a": 5.135, "b": 8.94, "c": 9.753}, "sites": [["Lu", "4a", 0.0147, 0.1038, 0.4674], ["Lu", "4a", 0.04, 0.2194, 0.8736], ["W", "4a", 0.0376, 0.4948, 0.3448], ["O", "4a", 0.09, 0.8421, 0.032], ["O", "4a", 0.1778, 0.6381, 0.8182], ["O", "4a", 0.1776, 0.9543, 0.302], ["O", "4a", 0.1975, 0.6412, 0.2345], ["O", "4a", 0.2345, 0.1155, 0.0699], ["O", "4a", 0.2468, 0.5896, 0.4955]], "relaxed_in": "r²SCAN", "starting_structure": "a calculated one from the Alexandria database"}, "ground_state": {"method": "r²SCAN", "program": "our DFT code", "energy_above_hull_meV_per_atom": 25, "magnetic_order": "none"}, "notes_on_the_results": {"notes": ["Charges from +4 to −2 were calculated, in a supercell of 72 atoms whose images lie 10.3 Å apart. There, at one mean-value k-point, away from Γ, VASP relaxed 23 defect structures with PBEsol, and then, with r²SCAN, the best at each charge that the defect held. A relaxation stops, often at its first step in the second functional, once it is predicted to gain under 4 meV more in the first or 8 meV in the second, and that gain is counted. One that runs out of steps may have up to 50 meV left. The size correction (after Kumagai and Oba) uses a static permittivity of 17.1 to 19.3 by axis. Of two sites it is on the one that is lowest at a charge of 0, by 0.01 eV in PBEsol. Its other charges were started only there, and on another site its levels may differ.", "VASP then ran HSE06 on three of the defect's structures and on the perfect cell, with the atoms held. Those are the states that were stable in r²SCAN or might become so, and the hybrid hasn't tested any other charge. The valence-band top is the perfect cell's highest level, moved by r²SCAN's step from its k-point to the true top, and the gap of 5.0 eV is HSE06's by our DFT code. These values leave out spin–orbit coupling, which narrows the ground state's gap by 0.15 eV.", "The study in r²SCAN has these doubts. A hole traps itself beside it by 0.92 eV, and in the perfect crystal by 0.93 eV, so the defect hardly binds it, and the energy and levels at a charge of +1 aren't counted. Whether a charge more positive than 0 is stable isn't known, since that turns on an energy that this method can't give. The hybrid ran only on its structures, so a level beside a charge of +1 isn't settled here either.", "As the Fermi level rises through the gap, the defect's charge seems to go from +2 to +1, then 0. (+2/+1) isn't settled, and came out 0.78 eV above the valence-band top and 4.18 eV below the conduction-band bottom. (+1/0) isn't settled, and came out 0.79 eV above the valence-band top and 4.18 eV below the conduction-band bottom. No negative state was found to be stable in the gap.", "Counting from the valence-band top, the study from r²SCAN's energies, in the same gap, has (+2/+1) unsettled at 0.40 eV; (+1/0) at 0.92 eV. That study's energy at a charge of +1 isn't plain r²SCAN's, whose self-interaction tends to spread a carrier. The trapped hole's energy is taken from its orbital, as calculated in the same structure without that carrier. Not all of that study's levels are settled.", "At a charge of 0, it has 7 O at 2.29 to 2.42 Å, where Lu had 7 O at 2.22 to 2.35 Å. At a charge of +1, with one unpaired electron and 63% of the atoms' spin on one O, it has 7 O at 2.29 to 2.42 Å, where Lu had 7 O at 2.22 to 2.35 Å. At a charge of +2, it has 7 O at 2.24 to 2.45 Å, where Lu had 7 O at 2.22 to 2.35 Å, and one O atom has moved 1.4 Å off its site, and two O have formed a bond of 1.50 Å.", "At a charge of +2, HSE06 leaves a force of 1.5 eV/Å, net of any in the perfect cell, on an atom, so that state might gain up to some tenths of an eV by relaxing. With self-interaction taken out, the study in r²SCAN traps a hole 0.92 eV from the valence-band top, at a charge of +1. Methods can differ by half an eV or more on such a carrier, even on one structure.", "The remaining notes are on the crystal's structure and ground state.", "The crystal lies 25 meV per atom above another structure of this formula, a measured one (COD 7712111) in space group P2/c.", "The ground state's band edges weren't searched for again with spin–orbit coupling, so its gap with that may be too wide."]}, "run_times": {"this_property": ["Our DFT code, r²SCAN single point (36 atoms, 24 k-points): 34 s on 4 vCPUs (AMD EPYC).", "Our DFT code, HSE06 single point with band energies (36 atoms, 18 k-points, bands at 3 k-points): 5.7 min on 16 vCPUs (AMD EPYC).", "Our DFT code, r²SCAN single point with band energies (36 atoms, 54 k-points, bands at 4 k-points): 16 s on 16 vCPUs (AMD EPYC).", "Our DFT code, r²SCAN DFPT Γ-point phonons, permittivity and Born charges with their ground state (36 atoms, 24 k-points, further k-points of its own for the field's response): 3.0 min on 16 vCPUs (AMD EPYC).", "pydefect, finite-size charge corrections, 27 runs: 2 to 4 s each on 4 vCPUs (AMD EPYC), summing to 65 s.", "Its runs, timed or not, include those on the perfect crystal, and the semilocal search for the defect's structures."]}}